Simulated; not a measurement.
{"formula": "Ca2MgO3", "space_group": "P-3m1", "property": "point defect", "of": {"defect": "La on Ca's site"}, "method": {"name": "HSE06 supercell at one k-point, with the atoms held where r²SCAN left them after a search in PBEsol, and corrected for its size", "program": "VASP 6.6.1, with our DFT code for the band gap and the permittivities, and pydefect 0.10.1 for the correction", "known_error": "Twenty donors' levels were 0.13 eV from measured ones on average, but the eight deeper than 0.1 eV were 0.3 off and the worst 1.2."}, "notes": ["Charges from +1 to −3 were calculated, in a supercell of 54 atoms whose images lie 9.8 Å apart. There, at one mean-value k-point, away from Γ, VASP relaxed 18 defect structures with PBEsol, and then, with r²SCAN, the best at each charge that the defect held. A relaxation stops, often at its first step in the second functional, once it is predicted to gain under 4 meV more in the first or 8 meV in the second, and that gain is counted. One that runs out of steps may have up to 50 meV left. The size correction (after Kumagai and Oba) uses a static permittivity of 13.2 to 13.9 by axis.", "VASP then ran HSE06 on five of the defect's structures and on the perfect cell, with the atoms held. Those are the states that were stable in r²SCAN or might become so, with any other spin that lay lowest in PBEsol but that neither of the two could hold, and the hybrid hasn't tested any other charge. The valence-band top is the perfect cell's highest level, moved by r²SCAN's step from its k-point to the true top, and the gap of 5.7 eV is HSE06's by our DFT code.", "The remaining notes are on the crystal's structure and ground state.", "The gap in r²SCAN is typically 20 to 30% too narrow, by our tests."], "caution": "Some of these results are doubtful; see the notes after them.", "structure": {"cell": {"a": 3.257, "c": 7.999}, "sites": [["Ca", "2d", "1/3", "2/3", 0.323], ["Mg", "1a", 0, 0, 0], ["O", "1b", 0, 0, 0.5], ["O", "2d", "1/3", "2/3", 0.8536]], "relaxed_in": "r²SCAN", "starting_structure": "a calculated one from the Open Quantum Materials Database"}, "values": {"host_band_gap_eV": 5.73, "stable_charges": null, "transition_levels": [{"charges": "+1/0", "above_valence_band_eV": null, "below_conduction_band_eV": null}, {"charges": "0/-1", "above_valence_band_eV": null, "below_conduction_band_eV": null}, {"charges": "-1/-2", "above_valence_band_eV": null, "below_conduction_band_eV": null}]}, "ground_state": {"method": "r²SCAN", "program": "our DFT code", "energy_above_hull_meV_per_atom": 80, "magnetic_order": "none"}, "notes_on_the_results": {"notes": ["The study in r²SCAN has these doubts. At a charge of 0 the electron settles on La, whose empty 4f levels r²SCAN puts too low, so that charge's energy and levels aren't settled. At a charge of −1 the electron settles on La, whose empty 4f levels r²SCAN puts too low, so that charge's energy and levels aren't settled. At a charge of −2 the electron settles on La, whose empty 4f levels r²SCAN puts too low, so that charge's energy and levels aren't settled. Whether a charge more negative than 0 is stable isn't known, since that turns on an energy that this method can't give. The hybrid ran only on its structures, so a level beside a charge of 0, −1 and −2 isn't settled here either.", "As the Fermi level rises through the gap, the defect's charge seems to go from +1 to 0, then −1, then −2. (+1/0) isn't settled, and came out 5.18 eV above the valence-band top and 0.56 eV below the conduction-band bottom. (0/−1) isn't settled, and came out 5.41 eV above the valence-band top and 0.32 eV below the conduction-band bottom. (−1/−2) isn't settled, and came out 5.67 eV above the valence-band top and 0.06 eV below the conduction-band bottom.", "Counting from the valence-band top, the study from r²SCAN's energies, in the same gap, has (+1/0) at 4.88 eV; (0/−1) unsettled at 5.50 eV; (−1/−2) at 5.59 eV. That study's energy at a charge of 0 isn't plain r²SCAN's, whose self-interaction tends to spread a carrier. The trapped electron's energy is taken from its orbital, as calculated in the same structure without that carrier. Not all of that study's levels are settled.", "At a charge of +1, it has 6 O at 2.39 Å, where Ca had 6 O at 2.35 Å. At a charge of 0, with one unpaired electron and 37% of the atoms' spin on one La, it has 6 O at 2.39 to 2.44 Å, where Ca had 6 O at 2.35 Å. At a charge of −1, with two unpaired electrons and 45% of the atoms' spin on one La, it has 6 O at 2.46 to 2.50 Å, where Ca had 6 O at 2.35 Å. At a charge of −2, with three unpaired electrons and 45% of the atoms' spin on one La, it has 6 O at 2.50 to 2.54 Å, where Ca had 6 O at 2.35 Å.", "With self-interaction taken out, the study in r²SCAN traps an electron 0.85 eV from the conduction-band bottom, at a charge of 0. Methods can differ by half an eV or more on such a carrier, even on one structure.", "Where La has a partly filled d or f shell, its levels are less sure, since its structures and spins come from semilocal functionals, and a hybrid too can misplace such a shell. That near the conduction-band bottom, and at so high a charge, (−1/−2) may not lie in the gap at all, given the error of the correction for the cell's size.", "Each charge's spin was chosen at a k-point that splits degenerate levels, and in PBEsol unless another came close there, so a higher one may be the true one. This La has its usual valence at a charge of +1, so at −2 the last electrons may be trapped on the host's atoms beside it. Only the nearest neighbours are listed, so longer bonds may be left out.", "HSE06 often makes so wide a gap too narrow, by a few tenths of an eV or, in the widest, by over 2 eV, so levels may lie further from one edge or both than is given, and one just inside the true gap may be missed."]}, "run_times": {"this_property": ["Our DFT code, r²SCAN single point (6 atoms, 144 k-points): 2 s on 4 vCPUs (Intel Xeon 6975P-C).", "Our DFT code, HSE06 single point with band energies (6 atoms, 72 k-points, bands at 1 k-point): 7 s on 16 vCPUs (AMD EPYC).", "Our DFT code, r²SCAN single point with band energies (6 atoms, 243 k-points, bands at 4 k-points): 4 s on 4 vCPUs (Intel Xeon 6975P-C).", "Our DFT code, r²SCAN DFPT Γ-point phonons, permittivity and Born charges with their ground state (6 atoms, 144 k-points, further k-points of its own for the field's response): 19 s on 4 vCPUs (AMD EPYC).", "pydefect, finite-size charge corrections, 31 runs: 2 to 3 s each on 4 vCPUs, summing to 73 s.", "Its runs, timed or not, include those on the perfect crystal, and the semilocal search for the defect's structures."]}}